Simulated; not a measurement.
{"formula": "Ga27As26N", "space_group": "P1", "property": "point defect", "of": {"defect": "interstitial N"}, "method": {"name": "HSE06 supercell at one k-point, with the atoms held where r²SCAN left them after a search in PBEsol, and corrected for its size", "program": "VASP 6.6.1, with our DFT code for the band gap and the permittivities, and pydefect 0.10.1 for the correction", "known_error": "This sort of defect wasn't checked systematically, but donors' levels deeper than 0.1 eV were 0.3 eV from measured ones on average, and anion vacancies' 0.5 eV; it binds localised holes less deeply than our study in r²SCAN, by up to 2 eV in the widest gaps."}, "notes": ["But for a few atoms, the crystal's cell is nearly 27 copies of a smaller one. The smaller cell's bands and phonon branches are folded into this one's zone, so a gap may be direct, or a state or mode lie at Γ, only by that folding.", "Each charge's spin was chosen at a k-point that splits degenerate levels, and in PBEsol unless another came close there, so a higher one may be the true one. Only its likeliest places were calculated, so a lower one may have been missed. Only the nearest neighbours are listed, so longer bonds may be left out."], "caution": "Some of these results are doubtful; see the notes after them.", "structure": {"cell": {"a": 6.882, "b": 13.181, "c": 14.335, "alpha": 67.9, "beta": 85.42, "gamma": 85.01}, "sites": [["Ga", "1a", 0, 0, 0], ["Ga", "1a", 0.0177, 0.1609, 0.4059], ["Ga", "1a", 0.0405, 0.0774, 0.6989], ["Ga", "1a", 0.1148, 0.2237, 0.1156], ["Ga", "1a", 0.1475, 0.2975, 0.8168], ["Ga", "1a", 0.1812, 0.3713, 0.5194], ["Ga", "1a", 0.2198, 0.4449, 0.2231], ["Ga", "1a", 0.2599, 0.5225, 0.9256], ["Ga", "1a", 0.2938, 0.5942, 0.6295], ["Ga", "1a", 0.3386, 0.6636, 0.334], ["Ga", "1a", 0.3704, 0.7435, 0.0373], ["Ga", "1a", 0.4067, 0.8224, 0.7366], ["Ga", "1a", 0.4372, 0.8952, 0.4421], ["Ga", "1a", 0.482, 0.9686, 0.1477], ["Ga", "1a", 0.5194, 0.041, 0.8449], ["Ga", "1a", 0.573, 0.1292, 0.5289], ["Ga", "1a", 0.605, 0.1901, 0.2831], ["Ga", "1a", 0.6293, 0.2587, 0.9705], ["Ga", "1a", 0.6667, 0.3339, 0.6692], ["Ga", "1a", 0.7044, 0.3786, 0.3759], ["Ga", "1a", 0.7416, 0.4822, 0.0754], ["Ga", "1a", 0.7755, 0.5571, 0.7779], ["Ga", "1a", 0.8087, 0.6281, 0.4793], ["Ga", "1a", 0.8485, 0.6998, 0.1887], ["Ga", "1a", 0.8888, 0.7797, 0.8882], ["Ga", "1a", 0.9213, 0.8525, 0.5898], ["Ga", "1a", 0.9612, 0.9253, 0.2972], ["As", "1a", 0.0252, 0.804, 0.0298], ["As", "1a", 0.0615, 0.8817, 0.7291], ["As", "1a", 0.0897, 0.9627, 0.4333], ["As", "1a", 0.1371, 0.0294, 0.1391], ["As", "1a", 0.1745, 0.1032, 0.8408], ["As", "1a", 0.2103, 0.1797, 0.5378], ["As", "1a", 0.2466, 0.2488, 0.259], ["As", "1a", 0.2868, 0.3262, 0.9562], ["As", "1a", 0.3226, 0.3991, 0.6586], ["As", "1a", 0.368, 0.4664, 0.363], ["As", "1a", 0.3983, 0.5482, 0.066], ["As", "1a", 0.4342, 0.6257, 0.7666], ["As", "1a", 0.4671, 0.6983, 0.4716], ["As", "1a", 0.5096, 0.7718, 0.1768], ["As", "1a", 0.5456, 0.8452, 0.8783], ["As", "1a", 0.5833, 0.927, 0.577], ["As", "1a", 0.6216, 0.9983, 0.2883], ["As", "1a", 0.6572, 0.0671, 0.9875], ["As", "1a", 0.6947, 0.1435, 0.6832], ["As", "1a", 0.7669, 0.2855, 0.1136], ["As", "1a", 0.8032, 0.3612, 0.8104], ["As", "1a", 0.836, 0.4308, 0.5079], ["As", "1a", 0.8742, 0.5021, 0.2193], ["As", "1a", 0.9155, 0.5848, 0.917], ["As", "1a", 0.9494, 0.6567, 0.6188], ["As", "1a", 0.9932, 0.7295, 0.3248], ["N", "1a", 0.7264, 0.2146, 0.3984]], "relaxed_in": "r²SCAN", "starting_structure": "a calculated one from the Open Quantum Materials Database"}, "values": {"host_band_gap_eV": 1.07, "stable_charges": [1, 0, -1], "transition_levels": [{"charges": "+1/0", "above_valence_band_eV": 0.22, "below_conduction_band_eV": 0.85}, {"charges": "0/-1", "above_valence_band_eV": 0.77, "below_conduction_band_eV": 0.3}]}, "ground_state": {"method": "r²SCAN", "program": "our DFT code", "energy_above_hull_meV_per_atom": 28, "magnetic_order": "none"}, "notes_on_the_results": {"notes": ["Charges from +1 to −3 were calculated, in a supercell of 108 atoms whose images lie 13.8 Å apart. There, at one mean-value k-point, away from Γ, VASP relaxed 17 defect structures with PBEsol, and then, with r²SCAN, the best at each charge that the defect held. A relaxation stops, often at its first step in the second functional, once it is predicted to gain under 4 meV more in the first or 8 meV in the second, and that gain is counted. One that runs out of steps may have up to 50 meV left. The size correction (after Kumagai and Oba) uses a static permittivity of 14.1.", "VASP then ran HSE06 on four of the defect's structures and on the perfect cell, with the atoms held. Those are the states that were stable in r²SCAN or might become so, and the hybrid hasn't tested any other charge. The valence-band top is the perfect cell's highest level, moved by r²SCAN's step from its k-point to the true top, and the gap of 1.1 eV is HSE06's by our DFT code.", "As the Fermi level rises through the gap, the defect's charge goes from +1 to 0, then −1. (+1/0) lies 0.22 eV above the valence-band top and 0.85 eV below the conduction-band bottom. (0/−1) lies 0.77 eV above the valence-band top and 0.30 eV below the conduction-band bottom.", "Counting from the valence-band top, the study from r²SCAN's energies, in the same gap, has (+1/0) unsettled at 0.16 eV; (0/−1) at 0.77 eV. That study's energy at a charge of 0 isn't plain r²SCAN's, whose self-interaction tends to spread a carrier. The trapped hole's energy is taken from its orbital, as calculated in the same structure without that carrier.", "At a charge of −1, it has 1 N at 1.41 Å. At a charge of 0, with one unpaired electron and 74% of the atoms' spin on two N, it has 1 N at 1.37 Å. At a charge of +1, with two unpaired electrons and 75% of the atoms' spin on two N, it has 1 N at 1.33 Å.", "At a charge of +1, HSE06 leaves a force of 2.2 eV/Å, net of any in the perfect cell, on an atom, so that state might gain up to some tenths of an eV by relaxing. With self-interaction taken out, the study in r²SCAN traps a hole 0.77 eV from the valence-band top, at a charge of 0. Methods can differ by half an eV or more on such a carrier, even on one structure.", "The remaining notes are on the crystal's structure and ground state.", "At its size, the gap in r²SCAN is typically 20 to 40% too narrow, by our tests, and can be under half the real one."]}, "run_times": {"this_property": ["Our DFT code, r²SCAN single point (54 atoms, 12 k-points): 3.2 min on 4 vCPUs (Intel Xeon Platinum 8375C).", "Our DFT code, HSE06 single point (54 atoms, 4 k-points): 11 min on 32 vCPUs (AMD EPYC).", "Our DFT code, r²SCAN single point with band energies (54 atoms, 20 k-points, bands at 4 k-points): 61 s on 16 vCPUs (AMD EPYC).", "Our DFT code, r²SCAN DFPT Γ-point phonons, permittivity and Born charges with their ground state (54 atoms, 36 k-points, further k-points of its own for the field's response): 2.4 h on 16 vCPUs (AMD EPYC).", "pydefect, finite-size charge corrections, 27 runs: 2 to 3 s each on 4 vCPUs, summing to 58 s.", "Its runs, timed or not, include those on the perfect crystal, and the semilocal search for the defect's structures."]}}